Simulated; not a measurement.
{"formula": "RbBiF6", "space_group": "R-3", "property": "Seebeck coefficient against doping and temperature", "of": {"carriers": "holes"}, "method": {"name": "Boltzmann equation at a constant relaxation time, on r²SCAN's bands with spin–orbit coupling", "program": "The DFT code and BoltzTraP2 26.3.1", "known_error": "In our only tests with gaps over 1 eV in r²SCAN, on three oxides and TiCoSb, whose gaps reach 2.2 eV, it fell short of all 14 measured coefficients, typically by a third."}, "notes": ["BoltzTraP2 interpolated the bands from 75 k-points that symmetry leaves distinct, and misses further points near the edges by about 2 meV.", "Each mass is that of one parabolic band with as many holes and the same conductivity or Seebeck coefficient.", "The values without an axis are for grains of all orientations side by side.", "While one sign of carrier conducts, the coefficient depends on how the relaxation time changes with energy, and not on its length. The second set of values has scattering in proportion to the density of states, which in doped crystals missed measurements by more, nearly always falling short, and sometimes had the wrong sign.", "Doping only moves the Fermi level in the static crystal's bands, which is crude at 10²¹ per cm³. Phonon drag and polarons are left out, and whether the crystal can be so doped or so heated isn't calculated.", "The remaining notes are on the crystal's structure and ground state.", "The gap of a halide in r²SCAN is typically 25 to 35% too narrow, by our tests."], "caution": "Some of these results are doubtful; see the notes after them.", "structure": {"cell": {"a": 7.713, "c": 7.796}, "sites": [["Rb", "3a", 0, 0, 0], ["Bi", "3b", 0, 0, 0.5], ["F", "18f", 0.0551, 0.2301, 0.6543]], "relaxed_in": "r²SCAN", "starting_structure": "a calculated one from the Materials Project"}, "values": {"net_doping_per_cm3": [1e+18, 1e+19, 1e+20, 1e+21], "seebeck_coefficient_microvolt_per_K": {"300 K": [876, 678, 480, 281], "600 K": [931, 732, 534, 336], "900 K": [953, 755, 557, 358]}, "seebeck_coefficient_with_scattering_by_density_of_states_microvolt_per_K": {"300 K": [876, 677, 479, 285], "600 K": [958, 759, 561, 364], "900 K": [975, 777, 579, 380]}, "seebeck_coefficient_by_axis_microvolt_per_K": {"a": {"300 K": [875, 676, 478, 280], "600 K": [930, 732, 534, 335], "900 K": [953, 755, 557, 358]}, "c": {"300 K": [883, 684, 486, 288], "600 K": [932, 734, 536, 337], "900 K": [953, 755, 556, 357]}}, "conductivity_over_relaxation_time_1e18_per_ohm_m_s": {"300 K": [0.0013, 0.013, 0.13, 1.2], "600 K": [0.0009, 0.009, 0.09, 0.88], "900 K": [0.00075, 0.0075, 0.075, 0.74]}, "conductivity_over_relaxation_time_by_axis_1e18_per_ohm_m_s": {"a": {"300 K": [0.0015, 0.015, 0.15, 1.5], "600 K": [0.0011, 0.011, 0.11, 1.0], "900 K": [0.00089, 0.0089, 0.089, 0.88]}, "c": {"300 K": [0.00078, 0.0078, 0.077, 0.75], "600 K": [0.00056, 0.0056, 0.056, 0.56], "900 K": [0.00047, 0.0047, 0.047, 0.46]}}, "fermi_level_below_the_valence_band_top_eV": {"300 K": [-0.22, -0.16, -0.1, -0.04], "600 K": [-0.48, -0.36, -0.24, -0.12], "900 K": [-0.75, -0.57, -0.39, -0.21]}, "conductivity_mass_in_electron_masses": {"300 K": [22, 22, 22, 23], "600 K": [31, 31, 31, 32], "900 K": [38, 38, 38, 38]}, "seebeck_mass_in_electron_masses": {"300 K": [19, 19, 19, 19], "600 K": [15, 15, 15, 15], "900 K": [12, 12, 12, 12]}, "highest_power_factor_over_relaxation_time_1e10_W_per_m_K2_s": {"300 K": 9.8, "600 K": 10, "900 K": 9.5}, "doping_at_that_power_factor_per_cm3": {"300 K": 1e+21, "600 K": 1e+21, "900 K": 1e+21}, "seebeck_coefficient_at_that_power_factor_microvolt_per_K": {"300 K": 281, "600 K": 336, "900 K": 358}, "gap_of_these_bands_eV": 3.91}, "ground_state": {"method": "r²SCAN", "program": "dft", "energy_above_hull_meV_per_atom": 0, "magnetic_order": "none"}, "notes_on_the_results": {"notes": ["The holes are so heavy that they may hop rather than move in bands, which the calculation assumes.", "The bands have a gap of 3.91 eV, against a gap of 3.88 eV without spin–orbit coupling.", "Within 0.3 eV of their top, the valence bands have maxima at the zone-boundary point k = (0, 1, 0.5) (one valley), at the zone-boundary point k = (0, 1, 0.5) (one valley, 0.03 eV lower), at a point near k = (0.13, −0.01, 0.89) (2 valleys, 0.09 eV lower) and at the zone-boundary point k = (0.5, 0, 0.5) (3 valleys, 0.28 eV lower). Here k is in the reciprocal axes of the conventional cell. Valleys with a barrier of under 15 meV between them count as one.", "The highest power factor is sought among the dopings of 10¹⁷ to 10²¹ per cm³ that give the coefficient the carriers' own sign, and leave the Fermi level within 0.5 eV of the gap. At 300, 600 and 900 K it is still rising at one of those limits."]}, "run_times": {"this_property": ["r²SCAN+SOC single point with band energies, 2 runs (8 atoms, 81 k-points): 7 s (bands at 50 k-points) and 7 s (bands at 65 k-points) on 16 vCPUs (Intel Xeon).", "BoltzTraP2, band interpolation and Boltzmann transport (8 atoms, 14 bands, 75 irreducible k-points): 6 s on 4 vCPUs (AMD EPYC).", "BoltzTraP2, band interpolation and search for valleys (8 atoms, 14 bands, 75 irreducible k-points): 2 s on 4 vCPUs (AMD EPYC).", "Together these used 4.3 vCPU-minutes."]}}